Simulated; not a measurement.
{"material": "perovskite BaTiO₃ with 4 La for Ba and 4 Sc for Ti in 8 formula units, with its cations in a quasi-random order, stress-free", "wanted": "its permittivity, soft modes and gap, as a capacitor's dielectric", "series": ["perovskite ATiO₃ with 4 La for A and 4 Sc for Ti in 8 formula units, with its cations in a quasi-random order, stress-free: A changes", "perovskite BaTiO₃ with 4 La for Ba and 4 M for Ti in 8 formula units, with its cations in a quasi-random order, stress-free: M changes", "perovskite BaTiO₃ with 4 La for Ba in 8 formula units, made neutral, with its cations in a quasi-random order, stress-free: what makes it neutral changes", "perovskite BaTiO₃ with n times 1 La for Ba and 1 Sc for Ti, with its cations in a quasi-random order, stress-free: the share changes", "perovskite BaTiO₃ with 4 M for Ba and 4 Sc for Ti in 8 formula units, with its cations in a quasi-random order, stress-free: M changes"], "method": "Plane-wave PAW DFT in VASP 6.6.1 (a patched build, r10), at 0 K and without spin, in a neutral periodic cell, Ba₄La₄Ti₄Sc₄O₂₄. It has a cutoff of 600 eV, mostly the GW potentials, a correction for Pulay stress, and 8 k-points, moved a quarter of a step off Γ. Its cations' order is the one in that cell whose pair correlations are nearest to a random alloy's. The learned potential PET-MAD searched for distortions from 34 shaken starts, and PBEsol relaxed its lowest 3 minima and went on from the lowest. As the cell repeats, its added La and Sc atoms form an endless network of sites under 4 Å apart. Each functional relaxed the atoms and the lattice itself, and went on downhill wherever a vibration at Γ was unstable, alone or with a strain, whose stiffness was taken from the learned potential. So only distortions with this cell's period were tried. Force constants are by central differences: along all 117 directions in PBEsol, and along the soft and polar ones (18 in r²SCAN+rVV10 and 18 in the LDA) in the others, with PBEsol's between the rest. Optical permittivities and Born charges are by perturbation theory, which VASP doesn't have for meta-GGAs. So each permittivity that is labelled r²SCAN+rVV10 has that functional's structure and forces, but PBEsol's optical part and Born charges on that structure. For fields of 1 MV/cm, the atoms are relaxed at fixed strain under the field's forces on their zero-field Born charges, with the symmetry that the field leaves. Gaps are on a finer mesh through Γ. A hybrid's is for the r²SCAN+rVV10 structure, as PBEsol's gap there plus the hybrid's change from it on a coarse mesh. The dielectric-dependent hybrid is PBE0 with its share of exact exchange set to 1 over PBEsol's mean optical permittivity there.", "definitions": "Permittivities are relative and at fixed strain, for one domain with classical ions at 0 K, and have no part from moving walls, hopping defects or carriers. a, b and c are the conventional axes of the ideal perovskite structure, as this cell deforms them. Where it shears them, values along a, b and c are along the three perpendicular directions that lie nearest to them. A mean is a third of the trace. A numerical range is for every force constant being 0.1 eV/Å² stiffer or softer, and a permittivity is given as over a value where a direction that carries a dipole is too flat to resolve. The permittivity between two fields is the change in electric displacement over the change in field, each applied to the relaxed cell. An axis's soft mode is the lowest transverse vibration that gives at least a tenth of the ions' permittivity along it, or else the one that gives most. Where several give about a tenth, a slight change in the forces can change which that is. A negative frequency is an imaginary one. A polar distortion is one that allows a polarisation which the ions on their ideal sites wouldn't, and may be only a dopant's off-centring. Shifts are from the nearest ideal sites, less the anions' mean shift. Their polarisation has no part from the electrons, and includes that of the atoms that move around a dopant or vacancy, which isn't ferroelectricity. Space groups hold within 0.012 Å, and coordinations are Hoppe's effective ones. A cell's framework is the bonds of the cations on Ti's sites, up to 1.3 times each one's mean length. The cell counts as its phase while it keeps most of the ideal framework's bonds, gains few others, and keeps roughly its shape, so it may be tilted, distorted, or rebuilt around a dopant.", "known_errors": ["Against measurements, where the first method is judged by marks that were set beforehand. In these checks alone, a cell with any polar distortion counts as having a 1/ε of 0, since none of the measured crystals is ferroelectric.", "1/ε of titanates and KTaO₃ at room temperature, in r²SCAN+rVV10, PBEsol and the LDA: 5 values are off by a mean 46%, 61% and 32%, or with signs −43%, −61% and −12% (mark 20%). That misses. Scored again afterwards, with each polar cell's own permittivity: 5 values are off by a mean 36%, 42% and 32%, or with signs −33%, −41% and −12%.", "1/ε of rutile, titanates and BaZrO₃ under 50 K, in r²SCAN+rVV10, PBEsol and the LDA: 6 values are off by a mean 32%, 49% and 31%, or with signs −27%, −49% and −2.7% (mark 20%). That misses.", "1/ε between undoped oxides or their axes, in r²SCAN+rVV10, PBEsol and the LDA: 20 changes are off by 23%, 24% and 26% of their mean size (mark 50%); the sign is right in 20, 20 and 20 of 20 (mark 80%). That passes. Scored again afterwards, with each polar cell's own permittivity: 20 changes are off by 24%, 26% and 26% of their mean size; the sign is right in 20, 19 and 20 of 20.", "1/ε with doping or alloying, in rutile, perovskites and MgO, where Al in rutile has only a sign, in r²SCAN+rVV10, PBEsol and the LDA: 7 changes are off by 132%, 122% and 136% of their mean size (mark 50%); the sign is right in 8, 5 and 7 of 10 (mark 80%). That misses. Scored again afterwards, with each polar cell's own permittivity: 7 changes are off by 62%, 72% and 63% of their mean size; the sign is right in 8, 6 and 7 of 10.", "Whether a crystal, alloy or strained film is ferroelectric when cold, in r²SCAN+rVV10, PBEsol and the LDA: it's right in 17, 15 and 17 of 19 (mark 80%). That passes.", "SrTiO₃'s permittivity between ±1 MV/cm at room temperature, from a fit that is probably extrapolated, and which of two directions in rutile a field lowers more, in r²SCAN+rVV10, PBEsol and the LDA: 1 value is off by 39%, 54% and 17%, or with signs 39%, 54% and 17% (mark 30%); the sign is right in 1, 1 and 1 of 1 (mark 100%). That misses.", "Undoped oxides' soft modes at room temperature, in r²SCAN+rVV10, PBEsol and the LDA: 11 values are off by a mean 17%, 27% and 15%, or with signs −14%, −27% and −9% (mark 15%). That misses.", "Undoped oxides' lattice constants at room temperature, in r²SCAN+rVV10, PBEsol and the LDA: 12 values are off by a mean 0.2%, 0.3% and 1.2%, or with signs −0.2%, −0.3% and −1.2% (mark 0.5%). That passes.", "Undoped oxides' optical permittivity, which for the first method is PBEsol's on its structure, in r²SCAN+rVV10, PBEsol and the LDA: 7 values are off by a mean 15%, 16% and 15%, or with signs 15%, 16% and 15% (mark 10%). That misses.", "Undoped oxides' gaps, mostly optical ones, in HSE06, the dielectric-dependent hybrid, r²SCAN+rVV10, PBEsol and the LDA: 18 values are off by a mean 8%, 6%, 29%, 42% and 40%, or with signs −2.6%, 3.0%, −29%, −42% and −40% (mark 10%); 11 changes are off by 38%, 20%, 38%, 48% and 43% of their mean size (mark 50%); the sign is right in 10, 11, 10, 9 and 10 of 11 (mark 80%). That passes.", "A ferroelectric cell's permittivity is that of one frozen domain. So a dopant or strain that makes it more polar can lower it here, and yet raise it at room temperature, by bringing the Curie point nearer. No such permittivity has a check against measurements.", "A finer k-mesh moved a soft mode's force constant by up to 0.1 eV/Å² in rutile, anatase and SrTiO₃, which is about 3% of a permittivity of 100, and 30% of one of 1,000. Equivalent axes can differ by as much. Four cases were repeated whole on finer meshes, which moved their gaps by under 1%.", "In the first 63 repeats in Quantum ESPRESSO, with other potentials, PBEsol's 1/ε differed by a median 3%. Soft crystals differed more: KTaO₃'s permittivity was about 330 here and 2,500 there, and BaO's 109 and 75.", "A doped cell is one arrangement, and not an average over them. So the arrangement, and the cell's shape, can decide the sign of a change, and of a trend with the share.", "The learned potential slightly favours polar forms. Of the first 135 cells that were searched again from another seed, two ended lower, by 1 and 4 meV per formula unit. "], "doubts": ["Some of these results are doubtful; see the notes after them."], "static_permittivity_along_a_b_c": {"r²SCAN+rVV10": [50.9, 50.9, 46.3], "PBEsol": [54.4, 54.4, 51.1], "LDA": [56.0, 56.0, 50.2]}, "mean_static_permittivity": {"r²SCAN+rVV10": 49.4, "PBEsol": 53.3, "LDA": 54.1}, "principal_static_permittivities": {"r²SCAN+rVV10": [44.5, 50.0, 53.6], "PBEsol": [47.1, 51.9, 60.8], "LDA": [48.0, 54.0, 60.2]}, "optical_permittivity_along_a_b_c": {"PBEsol on the r²SCAN+rVV10 structure": [5.51, 5.51, 5.6], "PBEsol": [5.51, 5.51, 5.6], "LDA": [5.57, 5.57, 5.67]}, "along b (the most polarisable axis in PBEsol)": {"static_permittivity's_numerical_range": {"r²SCAN+rVV10": [48.8, 53.7], "PBEsol": [51.6, 58.4], "LDA": [53.4, 59.4]}, "permittivity_between_fields_of_±1_MV_per_cm": {"r²SCAN+rVV10": 53.0, "PBEsol": 56.1, "LDA": 111}, "polarisation_gained_in_each_field_uC_per_cm2": {"r²SCAN+rVV10": [4.13, 5.07], "PBEsol": [4.4, 5.36], "LDA": [4.42, 15.12]}, "energy_stored_in_each_field_J_per_cm3": {"r²SCAN+rVV10": [2.02, 2.69], "PBEsol": [2.15, 2.81], "LDA": [2.15, 8.91]}}, "soft_mode_along_a_b_c_per_cm": {"r²SCAN+rVV10": [146, 146, 81], "PBEsol": [61, 61, 73], "LDA": [146, 146, 78]}, "its_share_of_the_ions'_permittivity": {"r²SCAN+rVV10": [0.12, 0.12, 0.1], "PBEsol": [0.11, 0.11, 0.22], "LDA": [0.11, 0.11, 0.15]}, "the_cell's_lowest_and_highest_optical_vibration_per_cm": {"PBEsol": [52, 756]}, "gap_eV": {"r²SCAN+rVV10": 3.02, "PBEsol": 2.63, "LDA": 2.49, "HSE06": 4.2, "dielectric-dependent hybrid": 4.29}, "dielectric-dependent_hybrid's_share_of_exact_exchange": 0.18, "space_group": {"r²SCAN+rVV10": "Cc, whose arrangement is itself polar", "PBEsol": "Cc, whose arrangement is itself polar", "LDA": "Cc, whose arrangement is itself polar"}, "a_b_c_A": {"r²SCAN+rVV10": [4.011, 4.011, 4.038], "PBEsol": [3.999, 3.999, 4.023], "LDA": [3.961, 3.961, 3.988]}, "angles_deg": {"r²SCAN+rVV10": [90.3, 90.3, 90.2], "PBEsol": [90.3, 90.3, 90.2], "LDA": [90.4, 90.4, 90.3]}, "volume_per_formula_unit_A3": {"r²SCAN+rVV10": 64.97, "PBEsol": 64.33, "LDA": 62.57}, "mean_polar_shift_of_Ti_along_a_b_c_A": {"r²SCAN+rVV10": [0.069, 0.069, 0.08], "PBEsol": [0.075, 0.075, 0.084], "LDA": [0.063, 0.063, 0.071]}, "polarisation_of_the_ions'_shifts_by_formal_charges_uC_per_cm2": {"r²SCAN+rVV10": 15.1, "PBEsol": 17.0, "LDA": 14.7}, "mean_angle_at_the_anions_that_join_octahedra_deg": {"r²SCAN+rVV10": 163.3, "PBEsol": 162.1, "LDA": 162.5}, "what_explains_them_in_r²SCAN+rVV10": {"by_element": {"Ba": {"mean_bond_A": 2.837, "shortest_bond_A": 2.619, "coordination": 10.5, "largest_shift_A": 0.06, "mean_PBEsol_born_charge_along_a_b_c_e": [2.81, 2.81, 2.8]}, "La": {"mean_bond_A": 2.64, "shortest_bond_A": 2.404, "coordination": 8.9, "largest_shift_A": 0.19, "mean_PBEsol_born_charge_along_a_b_c_e": [4.15, 4.15, 4.41]}, "Ti": {"mean_bond_A": 1.952, "shortest_bond_A": 1.874, "coordination": 5.5, "largest_shift_A": 0.15, "mean_PBEsol_born_charge_along_a_b_c_e": [5.83, 5.83, 5.82]}, "Sc": {"mean_bond_A": 2.08, "shortest_bond_A": 2.027, "coordination": 5.9, "largest_shift_A": 0.05, "mean_PBEsol_born_charge_along_a_b_c_e": [4.41, 4.41, 4.63]}, "O": {"largest_shift_A": 0.46, "mean_PBEsol_born_charge_along_a_b_c_e": [-2.87, -2.87, -2.94]}}, "framework's_bonds": {"ideal": 48, "lost": 0, "new": 0}, "valence_edge": {"over_the_mean_potential_at_the_oxygen_cores_eV": 121.85, "elements'_shares": {"O": 0.94}}, "conduction_edge": {"over_the_mean_potential_at_the_oxygen_cores_eV": 124.87, "elements'_shares": {"Ti": 0.82, "O": 0.1}}}, "changes": {"from": "perovskite BaTiO₃, stress-free", "1000 over the mean static permittivity": {"r²SCAN+rVV10": -0.2, "PBEsol": 0.9, "LDA": 7.3, "methods_agree_on_the_sign": "too close to tell"}, "the permittivity between fields of ±1 MV/cm along the most polarisable axis": {"r²SCAN+rVV10": -0.4, "PBEsol": -10.3, "LDA": -148.0, "methods_agree_on_the_sign": "too close to tell"}, "the gap, in eV": {"r²SCAN+rVV10": 0.27, "PBEsol": 0.31, "LDA": 0.36, "HSE06": 0.33, "dielectric-dependent hybrid": 0.41, "methods_agree_on_the_sign": "yes"}}, "r²SCAN+rVV10_structure": {"cell_A": [[8.022, -0.016, -0.02], [-0.016, 8.022, -0.02], [-0.02, -0.02, 8.077]], "fractional_positions": {"Ba": "0.0028 0.0015 0.9947; 0.0015 0.0028 0.4947; 0.0030 0.5006 0.0000; 0.5006 0.0030 0.5000", "La": "0.0055 0.5051 0.5109; 0.5051 0.0055 0.0109; 0.5076 0.5074 0.0160; 0.5074 0.5076 0.5160", "Ti": "0.2611 0.2521 0.2595; 0.2521 0.2611 0.7595; 0.2545 0.7572 0.7539; 0.7572 0.2545 0.2539", "Sc": "0.2505 0.7497 0.2515; 0.7497 0.2505 0.7515; 0.7492 0.7505 0.2523; 0.7505 0.7492 0.7523", "O": "0.2661 0.2483 0.9919; 0.9943 0.2841 0.2532; 0.2273 0.0132 0.2469; 0.2483 0.2661 0.4919; 0.0132 0.2273 0.7469; 0.2841 0.9943 0.7532; 0.2376 0.7484 0.9881; 0.0004 0.7089 0.2868; 0.2911 0.4906 0.2386; 0.2809 0.7264 0.5083; 0.0140 0.7616 0.7230; 0.2218 0.4920 0.7430; 0.7264 0.2809 0.0083; 0.4920 0.2218 0.2430; 0.7616 0.0140 0.2230; 0.7484 0.2376 0.4881; 0.4906 0.2911 0.7386; 0.7089 0.0004 0.7868; 0.7557 0.7127 0.0008; 0.4971 0.7812 0.2070; 0.6977 0.4903 0.2734; 0.7127 0.7557 0.5008; 0.4903 0.6977 0.7734; 0.7812 0.4971 0.7070"}}, "notes_on_the_results": {"doubts": ["In the LDA a field of 1 MV/cm polarises it over 50% more than its static permittivity would, so it's probably driven into or near another form, and may not come back.", "In r²SCAN+rVV10, PBEsol and the LDA the cell is polar, so its permittivity may be a frozen ferroelectric's, and far from that at room temperature."]}, "run_times": ["a search with the learned potential PET-MAD, 3 runs (20 to 40 atoms): 70 to 242 s each on 16 vCPUs (AMD EPYC, Intel Xeon).", "PBEsol relaxation in VASP, 4 runs (40 atoms): 534 to 658 s each on 32 vCPUs (AMD EPYC, Intel Xeon).", "PBEsol forces on displaced atoms in VASP, 7 runs (40 atoms): 1,869 to 3,138 s each on 32 vCPUs (AMD EPYC, Intel Xeon).", "r²SCAN+rVV10 relaxation in VASP, 2 runs (40 atoms): 1,351 to 1,775 s each on 32 vCPUs (AMD EPYC).", "PBEsol permittivity and Born charges by perturbation theory in VASP, 2 runs (40 atoms): 3,279 to 3,672 s each on 32 vCPUs (AMD EPYC, Intel Xeon).", "r²SCAN+rVV10 forces on displaced atoms in VASP, 5 runs (40 atoms): 1,222 to 2,077 s each on 32 vCPUs (AMD EPYC, Intel Xeon).", "r²SCAN+rVV10 relaxation under constant forces in VASP, 3 runs (40 atoms): 1,073 to 1,980 s each on 32 vCPUs (AMD EPYC, Intel Xeon).", "r²SCAN+rVV10 levels on a fine mesh in VASP (40 atoms): 980 s on 32 vCPUs (Intel Xeon).", "PBEsol relaxation under constant forces in VASP, 2 runs (40 atoms): 635 to 752 s each on 32 vCPUs (AMD EPYC).", "PBEsol levels on a fine mesh in VASP, 2 runs (40 atoms): 502 to 883 s each on 32 vCPUs (AMD EPYC, Intel Xeon).", "LDA relaxation in VASP (40 atoms): 742 s on 32 vCPUs (AMD EPYC).", "LDA forces on displaced atoms in VASP, 3 runs (40 atoms): 458 to 2,096 s each on 32 vCPUs (AMD EPYC, Intel Xeon).", "LDA permittivity and Born charges by perturbation theory in VASP (40 atoms): 2,076 s on 32 vCPUs (AMD EPYC).", "LDA relaxation under constant forces in VASP, 3 runs (40 atoms): 228 to 1,235 s each on 32 vCPUs (AMD EPYC, Intel Xeon).", "LDA levels on a fine mesh in VASP (40 atoms): 576 s on 32 vCPUs (Intel Xeon).", "HSE06 single point in VASP, 3 runs (20 to 40 atoms): 379 to 1,126 s each on 32 vCPUs (AMD EPYC, Intel Xeon).", "dielectric-dependent hybrid single point in VASP (40 atoms): 993 s on 32 vCPUs (Intel Xeon).", "PBEsol relaxation in VASP, 6 runs (20 atoms): 166 to 726 s each on 16 vCPUs (AMD EPYC, Intel Xeon).", "PBEsol forces on displaced atoms in VASP, 4 runs (20 atoms): 767 to 1,097 s each on 16 vCPUs (AMD EPYC).", "r²SCAN+rVV10 relaxation in VASP, 2 runs (20 atoms): 628 to 643 s each on 16 vCPUs (AMD EPYC, Intel Xeon).", "PBEsol permittivity and Born charges by perturbation theory in VASP, 2 runs (20 atoms): 1,120 to 2,696 s each on 16 vCPUs (AMD EPYC, Intel Xeon).", "r²SCAN+rVV10 forces on displaced atoms in VASP, 4 runs (20 atoms): 716 to 1,093 s each on 16 vCPUs (AMD EPYC, Intel Xeon).", "LDA relaxation in VASP, 2 runs (20 atoms): 174 to 294 s each on 16 vCPUs (AMD EPYC, Intel Xeon).", "LDA forces on displaced atoms in VASP, 2 runs (20 atoms): 513 to 547 s each on 16 vCPUs (AMD EPYC).", "PBEsol levels on a fine mesh in VASP, 2 runs (20 atoms): 169 to 291 s each on 16 vCPUs (AMD EPYC)."]}